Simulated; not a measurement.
{"formula": "LaSeF", "space_group": "P4/nmm", "property": "orbital make-up of the electronic states", "method": {"name": "r²SCAN, with Löwdin's projections of the states", "program": "our DFT code", "known_error": "In our tests on 61 crystals, our DFT code and VASP agreed within 0.05 eV on a centre and 1 point on a share nine times in ten, but another choice of orbitals often changes a share by 10 to 60% of itself, and typically moves a centre by 0.1 eV, or by 0.3 for an early metal's d and 0.7 for a metal's p."}, "notes": ["Our DFT code projects the states on free atoms' orbitals, made orthogonal by Löwdin's method, and our own script averages over energy, so counts and shares are approximate.", "A shell's centre is the mean energy of the middle 80% of its filled states, over all its element's atoms, and its marks are the means around their 10% and 90% points. Its count includes its share of the bonds, so a formally empty shell has one too.", "What a shell has below the lowest energy that is counted, as in the 2s bands of N, O and F, is left out, so its count can be short.", "Energies are from the valence-band top, and states are counted down to −12 eV. A shell may have gaps between its marks, so its centre is a mean and needn't be a level. Weight in a distant band can pull a mark far out, and the centre too.", "The shares of the highest filled and the lowest empty state are means over any states that are degenerate with them. Those within 0.3 eV can differ, since a flatter band nearby can outweigh that state.", "The rest of the states lies in shells that aren't named, such as most elements' outer s, or in no orbital, as between the atoms. Most metals' empty p shells aren't projected on, so their neighbours' counts and shares take in part of that weight.", "The d shell of La is wide enough to take in part of the neighbours' states, so its weight in the filled states can be too high.", "The f shell of La is empty in the free atom, so its count is mixed in from other states, and its weight in the filled states depends much on the projection.", "r²SCAN puts the empty f levels of La too low, so their share of the lowest empty states can be too high.", "These states are calculated without spin–orbit coupling, which would split Se 4p.", "The remaining notes are on the crystal's structure and ground state.", "The gap in r²SCAN is typically 20 to 30% too narrow, by our tests."], "caution": "The crystal's structure or ground state is in some doubt; see the notes after the results.", "structure": {"origin_choice": 2, "cell": {"a": 4.157, "c": 7.171}, "sites": [["La", "2c", 0.25, 0.25, 0.2183], ["Se", "2c", 0.25, 0.25, 0.6515], ["F", "2a", 0.75, 0.25, 0]], "relaxed_in": "r²SCAN", "starting_structure": "a calculated one from the Alexandria database"}, "values": {"filled_shells": {"La 5d": {"electrons_per_atom": 1.4, "centre_eV": -3.36, "lower_mark_eV": -9.7, "upper_mark_eV": -0.8}, "La 4f": {"electrons_per_atom": 0.2, "centre_eV": -2.14, "lower_mark_eV": -6.2, "upper_mark_eV": -0.4}, "Se 4p": {"electrons_per_atom": 4.6, "centre_eV": -1.46, "lower_mark_eV": -2.6, "upper_mark_eV": -0.5}, "F 2p": {"electrons_per_atom": 5.5, "centre_eV": -5.65, "lower_mark_eV": -6.1, "upper_mark_eV": -5.0}}, "shares_within_0.3_eV_of_the_valence_band_top_percent": {"Se 4p": 83, "La 4f": 6, "La 5d": 5, "F 2p": 3, "the rest": 4}, "shares_within_0.3_eV_of_the_conduction_band_bottom_percent": {"La 5d": 75, "La 4f": 16, "Se 4p": 1, "the rest": 8}, "shares_of_the_highest_filled_state_percent": {"Se 4p": 86, "La 4f": 8, "La 5d": 2, "F 2p": 2, "the rest": 2}, "shares_of_the_lowest_empty_state_percent": {"La 5d": 80, "La 4f": 12, "the rest": 8}}, "ground_state": {"method": "r²SCAN", "program": "our DFT code", "energy_above_hull_meV_per_atom": 8, "magnetic_order": "none"}, "notes_on_the_results": {"notes": ["The remaining notes are on the crystal's structure and ground state.", "The crystal lies 8 meV per atom above another structure of this formula, one from the Materials Project in space group P6_3/mmc."]}, "run_times": {"this_property": ["Our DFT code, r²SCAN single point with density of states (6 atoms, 144 k-points, 1,352-point k-mesh for the density of states): 19 s on 4 vCPUs (AMD EPYC)."]}}